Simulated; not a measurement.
{"formula": "Ca3IrGa3Ge2", "space_group": "P-62m", "property": "optical response and colour of a metal", "method": {"name": "r²SCAN", "program": "dft", "known_error": "In our tests on 21 metals, its reflectance near 633 nm missed the measured one by 4 percentage points in the median, but by 19 to 28 in copper, TiN and AuAl₂, and in an earlier test by 38 in VN."}, "notes": ["The spectrum is that of independent particles, without local fields or spin–orbit coupling. The free electrons' damping isn't calculated, but taken as 0.1 eV. The transitions between bands are smeared by 0.1 eV, and their lifetimes, which would smooth peaks and dips, are left out.", "A reflectance is a flat surface's at normal incidence, and the colour is that of its mirror reflection in daylight. They and ε are means over polarisations. The film is free-standing and has that mean ε, and the sunlight is AM1.5G. The sphere is far smaller than the wavelength, and a value for a range is a mean over photon energy. The dip is the lowest clear local minimum from 390 to 750 nm, and its place is only rough.", "The lowest plasmon is taken as the first energy at which ε₁ rises through zero with an ε₂ under 2, or under 5 if that zero is sharp. The strongest peak of energy loss can lie far higher. Over 8 eV ε₁ often grazes zero, so the plasmon can be many eV wide, and another zero could have counted. Its energy hasn't been tested against measurement."], "structure": {"cell": {"a": 6.935, "c": 4.322}, "sites": [["Ca", "3f", 0.4213, 0, 0], ["Ir", "1a", 0, 0, 0], ["Ga", "3g", 0.7706, 0, 0.5], ["Ge", "2d", "1/3", "2/3", 0.5]], "relaxed_in": "r²SCAN", "starting_structure": "a calculated one from the Alexandria database"}, "values": {"unscreened_plasma_energy_of_free_electrons_eV": 3.74, "least_unscreened_plasma_energy_over_polarisations_eV": 3.01, "polarisation_of_plasmon_and_onset": "across c", "lowest_plasmon_eV": 14.2, "interband_onset_eV": null, "reflectance_percent": {"450 nm": 50, "550 nm": 53, "633 nm": 49, "650 nm": 48}, "permittivity_at_633_nm": {"ε1": 7.6, "ε2": 20}, "dip_in_reflectance": {"wavelength_nm": 400, "reflectance_percent": 43}, "interband_ε2": {"0.5 eV": 8.2, "0.75 eV": 13, "1 eV": 15, "1.25 eV": 21, "1.5 eV": 20, "2 eV": 20, "3 eV": 12, "5 eV": 9.0}, "colour_CIELAB": {"L*": 78, "a*": -6, "b*": 2, "C*": 6}, "sunlight_absorbed_by_an_opaque_piece_percent": 49, "daylight_through_a_10_nm_film_percent": 21, "width_of_hyperbolic_range_eV": 0.0, "absorption_of_a_small_sphere_in_water_um2_per_um3": {"400 to 700 nm": 15, "700 to 1350 nm": 5.0}, "mean_interband_ε2_from_800_to_2500_nm": 16}, "ground_state": {"method": "r²SCAN", "program": "dft", "energy_above_hull_meV_per_atom": 48, "magnetic_order": "none"}, "notes_on_the_results": {"notes": ["The free electrons' plasma energy is 3.74 eV (4.0 across c and 3.0 along c). The plasmon is given for light polarised across c, where the crystal conducts best. That polarisation's ε₁ first rises through zero at 0.84 eV, but with an ε₂ of 13 that is too damped to count as a plasmon. The lowest zero that is sharp, or has little loss, is the plasmon at 14.20 eV.", "Up to 8 eV, the mean ε₂ of the transitions between bands has a local peak of 24 at 2.3 eV. For light polarised across c, the ε₂ of the transitions between bands is already over 1 at 0.3 eV, the lowest energy that is looked at, so no onset is given. A clear window, in which it stays under 1 just above the plasmon, is looked for only where the plasmon lies under 5 eV.", "The absorption of a small sphere of it in water has no strong, clear peak between 0.5 and 5 eV, but rises to 59 μm² per μm³ by 5 eV. The sphere's plasmon needs ε₁ near −3.5 and a small ε₂.", "From 2.92 eV to 4.50 eV, ε₁ is negative for one polarisation and positive for another, and that is the widest of several such stretches. But to count as hyperbolic it has to be larger in size than ε₂ in both, and no such range is 0.05 eV wide. Within that stretch it comes nearest at 3.96 eV, where ε is −4.4 + 10i across c and 5.6 + 9.8i along c."]}, "run_times": {"this_property": ["r²SCAN single point with independent-particle optics (9 atoms, 490 k-points, 130 bands, k·p interpolation between the k-points): 2.3 min on 4 vCPUs (Intel Xeon)."]}}